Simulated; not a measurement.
{"conductor": "RuAl (CsCl type)", "boundary": "Σ7 (321)[-111] symmetric tilt boundary", "disorientation_deg": 38.2, "guest": "S in place of Ru", "series": ["The resistance that guests add to the Σ7 (321)[-111] symmetric tilt boundary of RuAl (CsCl type)", "The resistance that S adds to conductors' grain boundaries"], "method": "Landauer transmission at zero bias between two semi-infinite perfect crystals, from plane-wave PAW DFT in our DFT code, in r²SCAN, PBEsol and LAK (the meta-GGA of Lebeda, Aschebrock and Kümmel), all on one structure. The junction's potential comes from a slab of 122 atoms, with about 15 Å or more of each crystal, k-points that span 38 Å or more, a Gaussian smearing of 0.1 eV and no search for lower electronic states. Each crystal's potential comes from a bulk run of its own. The plane waves fade out smoothly around 450 eV in r²SCAN, 360 eV in PBEsol and 570 eV in LAK. The conductance per area, G, is averaged over the electrons' energies at 300 K, with the atoms at rest, and is summed over 475 inequivalent k-points in r²SCAN, which the program refined. With G₁ and G₂ the perfect crystals' ballistic conductances, the specific resistance is 1/G − (1/G₁ + 1/G₂)/2, a formula that takes the arriving electrons' directions to be randomised. 1 fΩ m² is 10⁻¹⁵ Ω m². Those sizes and methods are of the cell with 3.0 guests per nm². The clean boundary has the same cutoffs, in its own repeat.", "structure_found_by": "The clean boundary is flat, ordered and at 0 K. 764 trials on interatomic potentials, ranked by the learned potential PET-MAD, proposed its forms, at the crystal's own composition. r²SCAN relaxed the best in a periodic bicrystal, whose boundaries are about 12 Å apart, and this is the lowest that ended soundly, or the simplest that ties with it. It was then set between two perfect crystals at r²SCAN's lattice, which were held at the offset of that bicrystal's grains, and r²SCAN relaxed the 19 Å between them again, in a slab with about 7 Å or more of each. At 1.0 guests per nm², a learned potential proposed the guest's sites, r²SCAN relaxed 10 of them, and the lowest sound one was taken. Each denser cell starts from that site in a smaller repeat, with no new search, so it needn't be the lowest form at its coverage, and whether it would form wasn't calculated. Every cell was relaxed as a bicrystal with guests at one of its two boundaries, whose grains could part and slide, and then between perfect crystals as the clean one was. The guests are an ordered array, and not a random one. The dilute guest had no moment over 0.1 μB, so no cell has spin.", "tests": "On 15 ordered grain boundaries in 11 conductors, 25 Å of each crystal in the slab changed the resistance by at most 0.5%. Relaxing a region about 10 Å thicker around each of those boundaries changed its resistance by at most 2%. As a second code, SIESTA with TBtrans repeated 200 of our smaller ordered boundaries in PBEsol, on the same structures and by the same formula. Of those, 95 had a guest, and 183 were drawn at random. It gave no result on 2 more. Our DFT code's whole resistance differed from SIESTA's by a median 1.3%, and by at most 20%. In seven null tests, in which the guest was the host's own atom in a shaken supercell, the resistance came within 1.5% of the clean boundary's, and our margin for a real change is twice that. Without the refined run, what the guests add in the main method moved by a median 0.2% of the clean boundary's resistance, and by at most 3%, in 51 cells of 19 cases. A null test at copper's coherent twin was then 3.6% off, so without that run the margin is 7% at a boundary that reflects under a tenth.", "lab_check": "We found no usable measurement of what a known amount of an impurity adds to a boundary's resistance. On elemental metals' clean boundaries this method missed its lab check, as in earlier studies, since real polycrystals resisted up to several times as much.", "the_dilute_site": {"about": "In r²SCAN, PBEsol and RPBE, on r²SCAN's structures, scaled to each method's lattice, at a fixed length and at 0 K. A negative energy favours the boundary over the guest's lowest such site in the bulk. In 20 tests, twice the area moved such an energy by about 0.04 eV on average (3 to 6% of the mean size), and by 0.2 eV at most. The lab check above isn't of these energies.", "sort": "in place of Ru", "distance_from_the_boundary's_plane_A": 0.11}, "by_coverage": [{"guests_per_nm2": 1.0, "guests'_spacing_along_their_rows_and_between_those_A": [9.4, 10.6], "doubts": ["Some of these results are doubtful; see the notes after them."], "results": {"r²SCAN": {"specific_resistance_fOhm_m2": 1.21, "conductance_per_fOhm_m2": 0.5161, "perfect_crystal's_ballistic_conductance_per_fOhm_m2": 1.37, "percent_of_channels_reflected": 62.3, "program's_estimate_of_the_k_sum's_error_in_the_conductance_percent": 0.9}, "PBEsol": {"specific_resistance_fOhm_m2": 1.15, "conductance_per_fOhm_m2": 0.5305, "perfect_crystal's_ballistic_conductance_per_fOhm_m2": 1.37, "percent_of_channels_reflected": 61.2, "program's_estimate_of_the_k_sum's_error_in_the_conductance_percent": 0.8}, "LAK": {"specific_resistance_fOhm_m2": 1.26, "conductance_per_fOhm_m2": 0.5004, "perfect_crystal's_ballistic_conductance_per_fOhm_m2": 1.36, "percent_of_channels_reflected": 63.3, "program's_estimate_of_the_k_sum's_error_in_the_conductance_percent": 0.7}}, "clean_boundary's_specific_resistance_fOhm_m2": {"r²SCAN": 1.12, "PBEsol": 1.07, "LAK": 1.18}, "added_resistance_fOhm_m2": {"r²SCAN": 0.09, "PBEsol": 0.08, "LAK": 0.09}, "added_as_percent_of_the_clean": {"r²SCAN": 8, "PBEsol": 8, "LAK": 7}, "agreement": "All 3 methods with a value have it raise the resistance, by 7% to 8%.", "in_r²SCAN": {"guest's_neighbours_within_1.25_times_its_shortest_bonds_A": {"Ru": [2.32, 2.34], "Al": [2.43, 2.45, 2.54]}, "widening_over_the_clean_boundary_A": 0.08, "grains'_slide_from_the_start_A": 0.06, "largest_change_in_a_distance_under_3.5_A_from_the_start_A": 0.04, "guest's_Bader_charge_e": -1.27}, "notes_on_the_results": {"doubts": ["In r²SCAN and PBEsol and LAK this cell or the clean one lacks the second, refined self-consistent run, so their difference is less sure."]}}, {"guests_per_nm2": 3.0, "guests'_spacing_along_their_rows_and_between_those_A": [5.2, 6.5], "doubts": ["Some of these results are doubtful; see the notes after them."], "results": {"r²SCAN": {"specific_resistance_fOhm_m2": 1.74, "conductance_per_fOhm_m2": 0.4046, "perfect_crystal's_ballistic_conductance_per_fOhm_m2": 1.37, "percent_of_channels_reflected": 70.4, "program's_estimate_of_the_k_sum's_error_in_the_conductance_percent": 0.7}, "PBEsol": {"specific_resistance_fOhm_m2": 1.64, "conductance_per_fOhm_m2": 0.4227, "perfect_crystal's_ballistic_conductance_per_fOhm_m2": 1.37, "percent_of_channels_reflected": 69.1, "program's_estimate_of_the_k_sum's_error_in_the_conductance_percent": 0.8}, "LAK": {"specific_resistance_fOhm_m2": 1.82, "conductance_per_fOhm_m2": 0.391, "perfect_crystal's_ballistic_conductance_per_fOhm_m2": 1.36, "percent_of_channels_reflected": 71.3, "program's_estimate_of_the_k_sum's_error_in_the_conductance_percent": 0.7}}, "clean_boundary's_specific_resistance_fOhm_m2": {"r²SCAN": 1.12, "PBEsol": 1.07, "LAK": 1.18}, "added_resistance_fOhm_m2": {"r²SCAN": 0.62, "PBEsol": 0.57, "LAK": 0.64}, "added_as_percent_of_the_clean": {"r²SCAN": 56, "PBEsol": 53, "LAK": 55}, "agreement": "All 3 methods with a value have it raise the resistance, by 53% to 56%.", "in_r²SCAN": {"guest's_neighbours_within_1.25_times_its_shortest_bonds_A": {"Ru": [2.34, 2.34], "Al": [2.46, 2.55, 2.56, 2.89]}, "widening_over_the_clean_boundary_A": 0.28, "grains'_slide_from_the_start_A": 0.19, "largest_change_in_a_distance_under_3.5_A_from_the_start_A": 0.2, "guest's_Bader_charge_e": -1.25}, "notes_on_the_results": {"doubts": ["In r²SCAN and PBEsol and LAK this cell or the clean one lacks the second, refined self-consistent run, so their difference is less sure."]}}], "the_boundary": {"about": "In r²SCAN, for the clean boundary in the periodic bicrystal. A bond joins unlike atoms within 3.23 Å. An atom is disturbed if its neighbours lie, as a root mean square, over a tenth of the shortest bond from their places in either grain.", "lattice_constants_A": [2.983, 2.983, 2.983], "energy_J_m2": 1.542, "excess_volume_A3_per_A2": 0.24, "repeat's_area_A2": 33.3, "the_boundary's_plane_is": "no mirror or glide plane", "disturbed_atoms_per_nm2": 36.0, "net_bonds_missing_per_nm2": 9.0, "shortest_distances_A": {"bicrystal": {"Al–Al": 2.7, "Al–Ru": 2.43, "Ru–Ru": 2.59}, "bulk": {"Al–Al": 2.98, "Al–Ru": 2.58, "Ru–Ru": 2.98}}}, "structure_at_3.0_guests_per_nm2": {"guest's_place_among_the_atoms_between_counted_from_0": 20, "repeat_in_the_plane_A": [[5.1668, 0.0, 0.0], [1.7223, 6.4441, 0.0]], "lower_crystal": {"fills_the_heights_below_A": 3.224, "vectors_A": [[-5.1668, 0.0, 0.0], [-1.7223, -6.4441, 0.0], [1.7223, 2.3015, 0.7972]], "atoms_A": [["Ru", 3.501, 5.88, 3.623], ["Al", 4.362, 6.34, 6.015]]}, "atoms_between_A": [["Al", 6.08, 5.885, 3.626], ["Ru", 3.498, 5.88, 3.623], ["Al", 0.918, 1.744, 4.429], ["Ru", 3.496, 1.741, 4.431], ["Al", 2.622, 4.034, 5.227], ["Ru", 5.204, 4.037, 5.2], ["Al", 4.362, 6.346, 6.02], ["Ru", 1.779, 6.353, 6.008], ["Ru", 1.772, 2.188, 6.836], ["Al", 4.372, 2.201, 6.838], ["Al", 6.084, 4.519, 7.533], ["Ru", 3.502, 4.496, 7.608], ["Al", 0.915, 0.322, 8.42], ["Ru", 3.509, 0.352, 8.414], ["Al", 2.776, 2.64, 9.157], ["Ru", 5.378, 2.723, 9.279], ["Al", 4.21, 4.99, 9.96], ["Ru", 1.631, 4.843, 10.01], ["Al", 4.426, 0.799, 10.693], ["Ru", 1.806, 0.908, 10.869], ["S", 3.076, 2.301, 12.257], ["Al", 2.673, 5.378, 12.259], ["Ru", 5.249, 5.426, 12.259], ["Al", 5.88, 2.998, 12.272], ["Ru", 1.805, 0.906, 13.647], ["Al", 4.423, 0.799, 13.825], ["Ru", 1.632, 4.846, 14.509], ["Al", 4.21, 4.987, 14.558], ["Ru", 5.371, 2.721, 15.239], ["Al", 2.768, 2.641, 15.36], ["Al", 0.912, 0.322, 16.096], ["Ru", 3.506, 0.354, 16.104], ["Ru", 3.499, 4.494, 16.911], ["Al", 6.081, 4.518, 16.982], ["Al", 4.37, 2.201, 17.681], ["Ru", 1.77, 2.188, 17.684], ["Al", 4.356, 6.346, 18.497], ["Ru", 1.774, 6.352, 18.509], ["Al", 2.618, 4.033, 19.291], ["Ru", 5.2, 4.039, 19.316], ["Al", 0.912, 1.743, 20.088], ["Ru", 3.489, 1.742, 20.086], ["Al", 6.074, 5.885, 20.892], ["Ru", 3.49, 5.879, 20.892], ["Al", 4.351, 3.576, 21.696], ["Ru", 1.772, 3.579, 21.689]], "upper_crystal": {"fills_the_heights_above_A": 22.088, "vectors_A": [[5.1668, 0.0, 0.0], [1.7223, 6.4441, 0.0], [-1.7223, -2.3015, 0.7972]], "atoms_A": [["Ru", 5.218, -0.105, 18.5], ["Al", 4.357, -0.566, 20.892]]}}, "run_times": ["r²SCAN relaxation between two leads, in our DFT code (82 atoms): 14 s on one H200.", "r²SCAN relaxation of a bicrystal and its third vector, in our DFT code, 2 runs (180 atoms): 142 to 147 s each on 32 vCPUs (AMD EPYC).", "r²SCAN relaxation between two leads, in our DFT code, 2 runs (82 to 246 atoms): 100 to 367 s each on 32 vCPUs (Intel Xeon).", "r²SCAN transmission in our DFT code (366 atoms): 487 s on one H100.", "PBEsol transmission in our DFT code (366 atoms): 388 s on one H100.", "LAK transmission in our DFT code (366 atoms): 547 s on one H100.", "r²SCAN transmission in our DFT code, 2 runs (122 atoms): 1,322 to 1,638 s each on 32 vCPUs (AMD EPYC 9755, Intel Xeon).", "PBEsol transmission in our DFT code, 2 runs (122 atoms): 525 to 998 s each on 32 vCPUs (AMD EPYC, AMD EPYC 9755).", "LAK transmission in our DFT code, 2 runs (122 atoms): 1,176 to 1,945 s each on 32 vCPUs (Intel Xeon).", "r²SCAN relaxation of a bicrystal and its third vector, in our DFT code, 2 runs (60 atoms): 101 to 143 s each on 16 vCPUs (AMD EPYC 9755, Intel Xeon 6975P-C)."]}